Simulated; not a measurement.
{"formula": "Ba3Ga2NbO9", "space_group": "P-3m1", "property": "plasma frequency and Fermi velocity", "method": {"name": "r²SCAN", "program": "The DFT code and BoltzTraP2 26.3.1", "known_error": "In our tests on 28 metals, its plasma frequencies missed the measured ones by 13% in the median and were mostly too high, most of all in the magnets Fe and FeSn, at 1.7 and 2.6 times the measured."}, "notes": ["BoltzTraP2 interpolated the bands from 336 irreducible k-points. The sums over the Fermi surface are at 300 K, without spin–orbit coupling. The plasma frequency is Drude's, unscreened. All electrons are taken to have one mean free path λ, which isn't calculated. Correlations that make electrons heavier are left out.", "These are the figures of the magnetic order that is given, and can change much with that order.", "The remaining notes are on the crystal's structure and ground state.", "r²SCAN can give a metal moments that are too large, or that the real one lacks, and can choose the wrong order."], "caution": "The crystal's structure or ground state is in some doubt; see the notes after the results.", "values": {"plasma_frequency_eV": 1.27, "rms_fermi_velocity_1e5_m_per_s": 2.0, "resistivity_times_mean_free_path_1e-16_ohm_m2": 64.3, "lowest_plasma_frequency_eV": 0.38, "highest_plasma_frequency_eV": 1.53, "resistivity_times_mean_free_path_along_best_axis_1e-16_ohm_m2": 44.6, "resistivity_times_mean_free_path_along_worst_axis_1e-16_ohm_m2": 544, "spin_polarisation_of_current_percent": -100}, "structure": {"cell": {"a": 5.671, "c": 7.026}, "sites": [["Ba", "1a", 0, 0, 0], ["Ba", "2d", "1/3", "2/3", 0.3268], ["Ga", "2d", "1/3", "2/3", 0.8298], ["Nb", "1b", 0, 0, 0.5], ["O", "3e", 0.5, 0, 0], ["O", "6i", 0.1658, 0.8342, 0.6645]], "relaxed_in": "r²SCAN", "starting_structure": "a calculated one from the Alexandria database"}, "ground_state": {"method": "r²SCAN", "program": "dft", "energy_above_hull_meV_per_atom": 68, "magnetic_order": "ferromagnetic", "kind_of_order_is_decided_in_this_method": false}, "notes_on_the_results": {"notes": ["The plasma frequency is 1.53 eV in the ab plane and 0.38 along c, with a root mean square of 1.27.", "The resistivity times λ is 44.6 × 10⁻¹⁶ Ω m² in the ab plane and 544 along c, with a harmonic mean of 64.3.", "The mean plasma frequency is 0.01 eV for the majority spin and 1.27 eV for the minority spin, which add in squares. In these sums the two spins have 0.00 and 0.20 states per eV and atom. With one relaxation time, the current's spin polarisation is 100%, in favour of the minority spin.", "The remaining notes are on the crystal's structure and ground state.", "The magnetic order is undecided, since the lowest states are too close to rank with confidence.", "The ground state's Fermi level lies about 0.3 eV below a gap of about 3.5 eV, with 1 hole between them for every 15 atoms. The crystal's carriers and moments are those of holes in its anions' p bands. A functional without exact exchange spreads such holes too far, and so can a hybrid on the same symmetric structure. A real crystal would probably trap them, on single anions or in bonds between two, and not be a magnetic metal."]}, "run_times": {"this_property": ["r²SCAN single point with band energies, 5 runs (15 atoms, 486 k-points, spin-polarised): from 15 s (bands at 131 k-points) to 64 s (bands at 336 k-points) on 16 vCPUs, summing to 2.3 min.", "BoltzTraP2, band interpolation and Boltzmann transport, 3 runs (15 atoms, 14 bands): from 4 s (55 irreducible k-points) to 6 s (336 irreducible k-points) on 4 vCPUs (AMD EPYC), summing to 15 s.", "Together these used 38 vCPU-minutes."]}}